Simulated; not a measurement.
{"series": "Loss of Me from InMeₙ(OH)₃₋ₙ as a radical, in the gas", "what_changes": "the number of Me ligands, n", "about": "These values are gathered from the members' own records, and the series may have further members that aren't given here. A pair of members is compared in the methods that have both. The methods disagree on it if two put it in opposite orders, each by more than any stated margin, and it's otherwise too close to tell if one is within that margin. Signs are counted likewise. A percentage is null where the mean size is within the margin. Agreement between methods doesn't show that they're right.", "quantities": [{"quantity": "the reaction's enthalpy at 298 K, in kJ/mol", "methods_and_checks": ["Single points, in Gaussian bases, on PBE0-D3(BJ) structures, with shared vibrational and spin–orbit terms. CCSD(T) is in a triple-zeta basis, with MP2's correction to quadruple zeta. A member may never have been made. The check that follows covers only the members that are marked as within it. On 36 measured main-group bond enthalpies (nearly all to H, halogens or alkyls, and none of them to Ga or In), ωB97M-V is off by a mean of 10 kJ/mol (3.1%), and passes the marks that were set beforehand."], "members": [{"member": "InMe(OH)2", "ωB97M-V": 264.7, "PBE0-D3(BJ)": 250.4, "r²SCAN-D4": 230.7, "ωB97M(2)": 265.2, "CCSD(T)": 262.7}, {"member": "InMe2(OH)", "ωB97M-V": 262.4, "PBE0-D3(BJ)": 248.8, "r²SCAN-D4": 230.1, "ωB97M(2)": 262.7, "CCSD(T)": 258.4}, {"member": "InMe3", "ωB97M-V": 269.9, "PBE0-D3(BJ)": 256.8, "r²SCAN-D4": 239.1, "ωB97M(2)": 270.3, "CCSD(T)": 265.6}], "agreement": {"margin": 4.0, "all methods": {"on_each_member's_sign": {"agree": 3, "disagree": 0}, "on_each_pair's_order": {"agree": 1, "disagree": 0, "too_close_to_tell": 2}}, "PBE0-D3(BJ) against ωB97M-V": {"on_each_member's_sign": {"agree": 3, "disagree": 0}, "on_each_pair's_order": {"agree": 2, "disagree": 0, "too_close_to_tell": 1}, "mean_difference": -13.7, "mean_absolute_difference_as_percent_of_the_mean_size": 5.1, "mean_absolute_difference_in_changes_between_members_as_percent_of_their_mean_size": 16.0}, "r²SCAN-D4 against ωB97M-V": {"on_each_member's_sign": {"agree": 3, "disagree": 0}, "on_each_pair's_order": {"agree": 2, "disagree": 0, "too_close_to_tell": 1}, "mean_difference": -32.4, "mean_absolute_difference_as_percent_of_the_mean_size": 12.2, "mean_absolute_difference_in_changes_between_members_as_percent_of_their_mean_size": 42.7}, "ωB97M(2) against ωB97M-V": {"on_each_member's_sign": {"agree": 3, "disagree": 0}, "on_each_pair's_order": {"agree": 2, "disagree": 0, "too_close_to_tell": 1}, "mean_difference": 0.4, "mean_absolute_difference_as_percent_of_the_mean_size": 0.2, "mean_absolute_difference_in_changes_between_members_as_percent_of_their_mean_size": 2.7}, "CCSD(T) against ωB97M-V": {"on_each_member's_sign": {"agree": 3, "disagree": 0}, "on_each_pair's_order": {"agree": 1, "disagree": 0, "too_close_to_tell": 2}, "mean_difference": -3.43, "mean_absolute_difference_as_percent_of_the_mean_size": 1.3, "mean_absolute_difference_in_changes_between_members_as_percent_of_their_mean_size": 30.7}}}, {"quantity": "the length of the bond that breaks, in Å", "methods_and_checks": ["Relaxed in PBE0-D3(BJ), in the DFT code. On 33 measured gas-phase bond lengths, PBE0-D3(BJ) is off by a mean of 0.009 Å (0.5%), and passes the marks that were set beforehand."], "members": [{"member": "InMe(OH)2", "PBE0-D3(BJ)": 2.122}, {"member": "InMe2(OH)", "PBE0-D3(BJ)": 2.148}, {"member": "InMe3", "PBE0-D3(BJ)": 2.166}]}]}